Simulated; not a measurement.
{"formula": "LaBi3Ni4O12", "space_group": "P1", "property": "band gap and magnetic moments under pressure", "method": {"name": "r²SCAN+U (U = 2.4 eV on Ni), from cells of slightly less and more volume with the shape and atoms relaxed, at 0 K", "program": "dft", "known_error": "In our tests of r²SCAN on nine mostly stiff crystals without moments, the gap's dE/d ln V was on average 1.0 eV from the measured one and its dE/dP 7 meV per GPa, though a soft crystal's error per GPa can be many times that, and those tests say nothing of a magnet's slopes."}, "notes": ["The slopes leave out spin–orbit coupling, which can change them.", "The remaining notes are on the crystal's structure and ground state.", "In our tests on oxides of divalent Mn or Ni, the gap in r²SCAN with a U was mostly too narrow, by up to 1.8 eV.", "r²SCAN+U can choose the wrong magnetic order, or give one to a crystal that really has none."], "structure": {"cell": {"a": 5.378, "b": 5.646, "c": 7.785, "alpha": 91.7, "beta": 90.21, "gamma": 90.4}, "sites": [["La", "1a", 0.0048, -0.0038, -0.0022], ["Bi", "1a", 0.0214, 0.1122, 0.4763], ["Bi", "1a", 0.4842, 0.6263, 0.4996], ["Bi", "1a", 0.5298, 0.4982, 0.959], ["Ni", "1a", 0.0098, 0.5466, 0.2459], ["Ni", "1a", 0.0154, 0.5573, 0.7394], ["Ni", "1a", 0.5161, 0.0576, 0.2469], ["Ni", "1a", 0.5224, 0.0596, 0.7411], ["O", "1a", 0.1556, 0.5835, 0.9937], ["O", "1a", 0.2071, 0.8526, 0.3026], ["O", "1a", 0.2324, 0.8354, 0.6728], ["O", "1a", 0.3235, 0.3702, 0.3286], ["O", "1a", 0.3511, 0.3811, 0.6958], ["O", "1a", 0.4337, 0.1342, 0], ["O", "1a", 0.6216, 0.9824, 0.4897], ["O", "1a", 0.6919, 0.7078, 0.1632], ["O", "1a", 0.7074, 0.756, 0.8021], ["O", "1a", 0.8093, 0.2847, 0.8188], ["O", "1a", 0.8511, 0.216, 0.224], ["O", "1a", 0.8623, 0.5294, 0.4949]], "relaxed_in": "r²SCAN+U (U = 2.4 eV on Ni)", "starting_structure": "a calculated one from the Materials Project"}, "values": {"gap_slope_with_pressure_meV_per_GPa": -10.9, "gap_slope_with_log_volume_eV": 1.41, "least_direct_gap_slope_with_log_volume_eV": 1.02, "log_moment_slope_with_log_volume": 0.12, "hydrostatic_bulk_modulus_GPa": 129}, "ground_state": {"method": "r²SCAN+U", "program": "dft", "energy_above_hull_meV_per_atom": 36, "band_gap_eV": 0.94, "band_gap_with_spin_orbit_eV": 0.94, "magnetic_order": "ferrimagnetic"}, "notes_on_the_results": {"notes": ["With 2% less and more volume (steps of 0.02 in ln V), and the shape and atoms relaxed, in the same magnetic order, the pressure changes by +2.84 and −2.33 GPa, which is a bulk modulus of 129 GPa. Each 1% of volume changes a by 0.32%, b by 0.23% and c by 0.46%, and the angles too.", "The r²SCAN+U gap changes by −28 meV when squeezed and by +28 meV when stretched, so dE/d ln V is 1.41 eV and dE/dP is −10.9 meV per GPa.", "The least direct gap changes by −17 meV when squeezed and by +24 meV when stretched, so its dE/d ln V is 1.02 eV and its dE/dP is −7.9 meV per GPa.", "The integral of the spin density's size, which is 0.38 μB per atom, changes by −0.25% when squeezed and by +0.21% when stretched, so d ln m/d ln V is 0.12.", "The remaining notes are on the crystal's structure and ground state.", "Its opposed Ni moments are equal, as in an antiferromagnet, and it counts as ferrimagnetic only because no symmetry relates their sites."]}, "run_times": {"this_property": ["r²SCAN+U relaxation in a fixed cell, 11 runs (20 atoms, 168 k-points, spin-polarised): from 2.3 min (4 steps) to 4.4 min (7 steps) on 16 vCPUs (AMD EPYC), summing to 40 min.", "r²SCAN+U single point with band energies, 3 runs (20 atoms, 168 k-points, bands at 69 k-points, spin-polarised): 58 to 67 s each on 16 vCPUs (AMD EPYC), summing to 3.1 min.", "Together these used 11 vCPU-hours."]}}